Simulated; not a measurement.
{"formula": "Ca5In2", "space_group": "R-3m", "property": "plasma frequency and Fermi velocity", "method": {"name": "r²SCAN", "program": "The DFT code and BoltzTraP2 26.3.1", "known_error": "In our tests on 28 metals, its plasma frequencies missed the measured ones by 13% in the median and were mostly too high, most of all in the magnets Fe and FeSn, at 1.7 and 2.6 times the measured."}, "notes": ["BoltzTraP2 interpolated the bands from 663 irreducible k-points. The sums over the Fermi surface are at 300 K, without spin–orbit coupling. The plasma frequency is Drude's, unscreened. All electrons are taken to have one mean free path λ, which isn't calculated. Correlations that make electrons heavier are left out."], "caution": "Some of these results are doubtful; see the notes after them.", "values": {"plasma_frequency_eV": 0.78, "rms_fermi_velocity_1e5_m_per_s": 2.55, "resistivity_times_mean_free_path_1e-16_ohm_m2": 249, "lowest_plasma_frequency_eV": 0.73, "highest_plasma_frequency_eV": 0.81, "resistivity_times_mean_free_path_along_best_axis_1e-16_ohm_m2": 226, "resistivity_times_mean_free_path_along_worst_axis_1e-16_ohm_m2": 262}, "structure": {"cell": {"a": 5.523, "c": 26.611}, "sites": [["Ca", "3a", 0, 0, 0], ["Ca", "6c", 0, 0, 0.1334], ["Ca", "6c", 0, 0, 0.3891], ["In", "6c", 0, 0, 0.2581]], "relaxed_in": "r²SCAN", "starting_structure": "a calculated one from the Alexandria database"}, "ground_state": {"method": "r²SCAN", "program": "dft", "energy_above_hull_meV_per_atom": 12, "magnetic_order": "none"}, "notes_on_the_results": {"notes": ["The plasma frequency is 0.81 eV in the ab plane and 0.73 along c, with a root mean square of 0.78. On their own k-mesh, these sums have 0.12 states per eV and atom at the Fermi level.", "The resistivity times λ is 262 × 10⁻¹⁶ Ω m² in the ab plane and 226 along c, with a harmonic mean of 249.", "In this method it has few carriers, whose number rests on a slight overlap of the bands, so these figures are only rough.", "The remaining notes are on the crystal's structure and ground state.", "The ground state's bands, in r²SCAN, touch or overlap only slightly, and that functional can close a real gap."]}, "run_times": {"this_property": ["r²SCAN single point with band energies, 2 runs (7 atoms, 196 k-points): 29 s (bands at 42 k-points) and 41 s (bands at 98 k-points) on 4 vCPUs (Intel Xeon).", "r²SCAN single point with band energies, 5 runs (7 atoms, 196 k-points): from 7 s (bands at 266 k-points) to 15 s (bands at 320 k-points) on 16 vCPUs, summing to 53 s.", "BoltzTraP2, band interpolation and Boltzmann transport, 4 runs (7 atoms, 6 bands): from 2 s (42 irreducible k-points) to 4 s (663 irreducible k-points) on 4 vCPUs (AMD EPYC), summing to 11 s.", "Together these used 20 vCPU-minutes."]}}